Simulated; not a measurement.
{"material": "amorphous Mg₅₄Ti₂₁Fe₁₈Ni₇", "nominal_atomic_percent": {"Fe": 18.0, "Mg": 54.0, "Ni": 7.0, "Ti": 21.0}, "how_its_cells_were_made": "The learned potential PET-OMat-S 1.0 cooled 6 melts of about 100 atoms (starting temperature 1500 to 1600 K) at 16 to 18 K/ps, with its pressure corrected to DFT's, to 45% of their starting temperature, and then to 300 K in a few ps. VASP, in r²SCAN at one k-point, with collinear spin from a ferromagnetic start, then relaxed each glass's atoms and volume at 0 K. So fast a quench leaves more disorder than a real glass has, and the composition may really crystallise or unmix.", "caution": "Some of these results are doubtful; see the notes after them.", "cell": "Number 5 of 6. One cell's values scatter about the glass's.", "atoms_in_the_cell": {"Fe": 18, "Mg": 54, "Ni": 7, "Ti": 21}, "structure": {"method": "A learned potential's quench, relaxed in r²SCAN by VASP.", "cubic_cell_side_angstrom": 12.26, "positions_angstrom": {"Fe": [[11.52, 3.52, 12.0], [1.91, 2.88, 8.24], [4.53, 4.6, 11.64], [6.13, 3.09, 2.06], [3.43, 4.67, 8.24], [9.84, 5.47, 0.18], [9.64, 3.75, 10.56], [12.04, 3.39, 9.41], [7.24, 3.79, 7.05], [4.71, 2.64, 4.73], [12.25, 5.75, 0.52], [8.11, 4.97, 1.9], [5.72, 1.66, 9.16], [11.09, 4.83, 4.94], [8.27, 2.95, 3.04], [0.6, 6.09, 6.01], [10.92, 5.47, 7.41], [7.64, 2.94, 9.55]], "Mg": [[6.71, 0.48, 1.31], [10.09, 9.77, 2.99], [1.77, 10.86, 9.9], [7.22, 7.2, 3.84], [6.47, 11.0, 8.22], [6.42, 10.09, 11.95], [0.63, 11.38, 3.27], [1.25, 1.52, 10.98], [3.6, 2.39, 0.66], [3.95, 6.76, 4.04], [9.37, 0.51, 3.04], [5.08, 9.09, 5.84], [8.91, 2.47, 0.52], [11.75, 1.66, 4.3], [5.48, 5.88, 6.63], [2.32, 10.49, 6.61], [5.74, 7.21, 11.4], [3.35, 9.4, 12.07], [7.65, 0.35, 10.56], [8.64, 11.42, 5.56], [2.27, 1.48, 5.53], [3.44, 0.41, 8.32], [10.44, 6.82, 2.51], [4.99, 12.18, 5.82], [2.83, 6.31, 0.8], [0.93, 7.78, 10.7], [0.81, 8.49, 1.65], [7.91, 8.69, 6.3], [8.52, 9.6, 9.98], [11.56, 10.89, 5.99], [10.56, 8.18, 11.94], [11.79, 1.18, 1.29], [3.38, 10.1, 3.42], [4.22, 0.72, 3.01], [8.0, 7.64, 0.95], [9.3, 11.11, 0.33], [6.6, 7.71, 8.71], [3.46, 6.65, 9.9], [10.54, 7.65, 5.4], [6.68, 10.55, 3.36], [2.93, 7.31, 6.93], [10.64, 1.17, 10.66], [3.46, 4.0, 3.01], [5.18, 8.42, 1.87], [2.37, 11.99, 1.02], [4.51, 12.24, 11.14], [4.13, 9.43, 9.03], [12.19, 10.77, 12.25], [1.06, 8.56, 4.7], [0.19, 0.74, 8.06], [9.55, 11.96, 8.32], [11.32, 10.08, 9.53], [7.52, 1.3, 7.19], [0.94, 5.92, 3.28]], "Ni": [[4.77, 10.99, 1.39], [8.57, 7.05, 10.62], [1.05, 3.63, 4.28], [8.99, 5.25, 4.0], [10.34, 1.19, 6.44], [1.76, 1.77, 2.8], [9.94, 9.61, 7.41]], "Ti": [[8.34, 5.38, 8.96], [8.58, 5.64, 6.32], [1.56, 4.49, 10.91], [10.76, 3.96, 2.37], [9.79, 3.04, 8.1], [2.71, 4.47, 5.88], [12.24, 3.33, 6.63], [11.02, 5.65, 10.19], [3.71, 2.82, 9.99], [4.82, 2.86, 7.13], [5.7, 4.66, 9.34], [6.49, 4.32, 4.37], [5.67, 5.44, 1.55], [1.08, 5.51, 8.34], [0.2, 8.12, 7.62], [7.54, 4.98, 11.65], [6.11, 2.68, 11.55], [6.86, 1.55, 4.29], [9.88, 7.55, 8.39], [1.09, 3.65, 1.39], [9.23, 3.01, 5.29]]}}, "density": {"method": "The volume that VASP's r²SCAN gave after the learned potential's quench.", "known_error": "Against 31 measured amorphous metals it was 3% high on average, and its root-mean-square error in a change was 9%.", "g_per_cm3": 3.36}, "notes_on_the_results": {"caution": ["Some or all of this alloy's cells have partly unmixed, into domains about as wide as a cell. So the values can depend on the cell's size, and needn't be a uniform glass's."]}}